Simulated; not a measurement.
{"formula": "BiMgO2F", "space_group": "P2_1/m", "property": "band gap", "method": {"name": "HSE06, without phonons or spin–orbit coupling, but for the values that name the coupling", "program": "dft", "known_error": "In our tests on 56 compounds of Tl, Pb or Bi, HSE06 without spin–orbit coupling missed the measured gap by 0.5 eV on average, and was usually too wide."}, "notes": ["HSE06's band edges were sought on its k-mesh, at points where the ground state's bands lie at or near their edges, and where its own levels pointed to a narrower gap. So a place that symmetry doesn't fix is usually taken from those bands, and is only rough.", "The change that spin–orbit coupling makes to the gap is from HSE06 made self-consistent with it.", "In our tests on 16 gaps under 4 eV, HSE06 with the coupling was 0.2 eV narrower than measured on average, and it can be 1 eV narrower in an ionic crystal.", "Coordinates of k are in the reciprocal axes of the conventional cell."], "structure": {"cell": {"a": 5.001, "b": 3.94, "c": 7.48, "beta": 93.23}, "sites": [["Bi", "2e", 0.2401, 0.25, 0.1428], ["Mg", "2e", 0.1239, 0.25, 0.6303], ["O", "2e", 0.9758, 0.25, 0.8849], ["O", "2e", 1.0067, 0.25, 0.3667], ["F", "2e", 0.4993, 0.25, 0.6826]], "relaxed_in": "r²SCAN", "starting_structure": "a calculated one from the Open Quantum Materials Database"}, "values": {"band_gap_eV": 4.87, "gap_type": "indirect", "valence_top_at": "Γ", "conduction_bottom_at": "near k = (0.28, 0, 0.25)", "least_direct_gap_eV": 4.97, "least_direct_gap_at": "near k = (0.22, 0, 0.16)", "band_gap_with_spin_orbit_eV": 4.61, "least_direct_gap_with_spin_orbit_eV": 4.7}, "ground_state": {"method": "r²SCAN", "program": "dft", "energy_above_hull_meV_per_atom": 37, "band_gap_eV": 4.19, "band_gap_with_spin_orbit_eV": 3.92, "magnetic_order": "none"}, "run_times": {"this_property": ["HSE06 single point with band energies, 2 runs (10 atoms): 11 s (36 k-points, bands at 10 k-points) and 11 s (32 k-points, bands at 3 k-points) on 16 vCPUs (AMD EPYC).", "HSE06+SOC single point with band energies (10 atoms, 32 k-points, bands at 3 k-points): 44 s on 16 vCPUs (AMD EPYC).", "Together these used 18 vCPU-minutes."]}}